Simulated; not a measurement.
{"formula": "V12NiSi3", "space_group": "Pmmm", "property": "altermagnetism and spin splitting", "method": {"name": "r²SCAN", "program": "dft", "known_error": "Its classing of a given order agreed with a second analysis for all 137 antiferromagnets in our tests, so it is as sure as the calculated order and structure."}, "caution": "The crystal's structure or ground state is in some doubt; see the notes after the results.", "values": {"is_altermagnet": false, "largest_spin_moment_within_a_sphere_μB": 0.24}, "structure": {"cell": {"a": 4.65, "b": 4.676, "c": 9.344}, "sites": [["V", "2m", 0, 0.2527, 0], ["V", "2n", 0, 0.2453, 0.5], ["V", "2s", 0.5, 0, 0.1175], ["V", "2s", 0.5, 0, 0.3695], ["V", "4x", 0.2483, 0.5, 0.2496], ["Ni", "1f", 0.5, 0.5, 0], ["Si", "1h", 0.5, 0.5, 0.5], ["Si", "2q", 0, 0, 0.2507]], "relaxed_in": "r²SCAN", "starting_structure": "a calculated one from the Alexandria database"}, "ground_state": {"method": "r²SCAN", "program": "dft", "energy_above_hull_meV_per_atom": 8, "magnetic_order": "antiferromagnetic", "kind_of_order_is_decided_in_this_method": false}, "notes_on_the_results": {"notes": ["In the calculated order, spins are parallel out to 7.10 Å, and opposed in all of the V3–V3 pairs at 7.15 Å and in none of the Ni–V3 pairs at 8.49 Å. An element's sites are numbered as they come in the structure. The real crystal's pattern can be another.", "It isn't an altermagnet, since a translation takes one spin's atoms to the other's, which makes the two spins' bands the same at every k-point. None of the orders that were searched is one.", "The remaining notes are on the crystal's structure and ground state.", "The magnetic order is undecided, since the lowest states are too close to rank with confidence. DFT often gives a metal weak moments that the real one lacks, so this one's may not be real."]}}